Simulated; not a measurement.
{"formula": "AuCrSnS3", "space_group": "Cmcm", "property": "Mössbauer parameters", "of": {"nucleus": "197Au"}, "method": {"name": "r²SCAN", "program": "dft", "known_error": "Those of linear gold(I) were 11 to 38% too small, and those of square-planar gold(III) up to 1.9 mm/s off, most of all where the measured one is near zero. These runs use the DFT code's usual PAW data, as the ground state did."}, "notes": ["The hyperfine field rests on the calculated magnetic order, leaves out its orbital and dipolar parts, which can be as large, and isn't given as a value. It has hardly been tested at this nucleus, and may be several times off.", "Spin–orbit coupling is left out, which can move the gradients at and beside Au and Sn. In our tests it moved some heavy elements' by next to nothing, and Bi's in Bi₂Se₃ by over half.", "The gradients are those of the magnetic state, whose order, uneven filling of the orbitals or slight distortion can give a site a gradient or an asymmetry that the structure's symmetry forbids.", "The remaining notes are on the crystal's structure and ground state.", "r²SCAN can choose the wrong magnetic order, or give one to a crystal that really has none."], "caution": "The crystal's structure or ground state is in some doubt; see the notes after the results.", "structure": {"cell": {"a": 3.634, "b": 14.155, "c": 9.679}, "sites": [["Au", "4c", 0, 0.3336, 0.25], ["Cr", "4a", 0, 0, 0], ["Sn", "4c", 0, 0.6766, 0.25], ["S", "4c", 0, 0.043, 0.25], ["S", "8f", 0, 0.3865, 0.02]], "relaxed_in": "r²SCAN", "starting_structure": "a calculated one from the Open Quantum Materials Database"}, "values": {"sites": {"Au": {"isomer_shift_mm_per_s": null, "quadrupole_splitting_mm_per_s": -4.4, "Vzz_1e21_V_per_m2": -41.4, "asymmetry": 0.12, "Vzz_axis": "along c", "contact_hyperfine_field_T": null}}}, "ground_state": {"method": "r²SCAN", "program": "dft", "energy_above_hull_meV_per_atom": 78, "magnetic_order": "antiferromagnetic"}, "notes_on_the_results": {"notes": ["The parameters are for atoms at rest. Velocities are for the γ ray of 77.3 keV. The splitting has the sign of eQVzz, for the ground level's tabulated quadrupole moment Q of +547 mb (Stone, IAEA, INDC(NDS)-0833, 2021).", "At Au the isomer shift comes out as +1.44 mm/s.", "At Au the calculation gives a contact hyperfine field of zero.", "By Löwdin's projections in the DFT code, Au's d orbitals hold 9.64 electrons, and dxy + dx²−y² − (dxz + dyz)/2 − dz² is +0.13, with z along the axis of Vzz. These counts move charge from anions to cations, so they compare only between sites with like neighbours, and to about 0.03 electron. A positive imbalance makes Vzz more positive, but uneven p orbitals, which aren't counted, often outweigh it.", "The isomer shift is against a source in Pt, from the density at the nucleus by a straight line that is fitted to the measured shifts of 12 sites. It misses those by nearly a fifth of their range, so the shift isn't given as a value.", "The remaining notes are on the crystal's structure and ground state.", "Without a U, the gap in r²SCAN of a compound with moments on an open d shell can be several times too narrow."]}, "run_times": {"this_property": ["r²SCAN single point with electric field gradients (24 atoms, 216 k-points, spin-polarised): 2.4 min on 16 vCPUs (Intel Xeon).", "r²SCAN single point (24 atoms, 216 k-points, spin-polarised): 86 s on 16 vCPUs (AMD EPYC).", "Together these used 61 vCPU-minutes."]}}